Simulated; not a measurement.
{"material": "amorphous Pr₀.₉Ti₀.₁O₀.₉₄N₀.₄ on 4H-SiC", "family": "amorphous insulators on GaN and silicon carbide", "design": {"channel": "4H-SiC", "host": "Pr", "guest": "Ti", "share": 0.1, "nitrogen": 0.3}, "what": "one cell of amorphous Pr₀.₉Ti₀.₁O₀.₉₄N₀.₄", "formula": "Pr36Ti4N16O38", "method": "Quenched from the melt with the learned potential PET-MAD, which also gave the vibrations, and relaxed with its cell in r²SCAN (our DFT code). The gap with vibrations is from one snapshot, so its difference from the gap at rest is noisy. A gap is at Γ. It passes over one filled level for every 20 anions, and up to as many empty ones that are spread over fewer than ten atoms. The optical permittivity is from r²SCAN in VASP.", "check_against_measurements": {"summary": "Barriers for holes were compared with 18 photoemission values from three groups, mostly of simple oxides on GaN. A change of insulator within one group's values was 0.63 eV off, against 1.03 eV for predicting no change, but among the metal oxides alone it was hardly better than predicting no change. Barriers for electrons failed the same check (1.6 eV off, no better than no change), and oxynitrides, the interface's own dipole and the other properties are unchecked.", "properties": {"barrier for holes": {"bar": "missed, with an error in a change of 0.63 eV, where 0.5 was allowed and predicting no change gives 1.03", "least_change_taken_as_resolved": "0.65 eV"}}, "failed": {"barrier for electrons": "an error in a change of 1.63 eV, against a bar of 0.50 and 1.60 for predicting no change"}}, "known_limit": "Against 12 measured cases on GaN and SiC, ten of this method's conduction edges were within about 0.8 eV, as often high as low. MgO's was about 3 eV too low, and that of an oxide of Al and Ti 1.5 eV too high. So a change in the barrier for electrons between insulators was no better than predicting none. Where our DFT code holds a lanthanide's 4f shell in the core, it uses pslibrary's PAW files with an added f projector. That projector was set by agreement with VASP, so a repeat in VASP isn't wholly independent.", "caveats": ["The learned potential treated Pr as La. DFT has Pr with its 4f shell in the core, so the edges leave out any 4f levels.", "By our own rule, a cell is partly crystallised if its cations' strongest Bragg peak is over half a perfect crystal's. Glassy ones have 0.15 to 0.4 of it, and some lie between.", "The hybrid's gaps of these glasses can miss those of real films by about 2 eV either way. Silica's is 9.9 eV against a measured 8.9 (Afanas'ev and Stesmans, 2000), and MgO's barriers on GaN are 2.3 eV for holes and 0.1 for electrons, against a measured 1.2 and 2.8 (Supardan and colleagues, 2019)."], "quench_ps": 13.8, "partly_crystallised": false, "density_g_cm3": 6.102, "optical_permittivity_zz": 5.128, "gap_ev": {"r2scan": 2.445, "hse06": 3.101, "dielectric_dependent_pbe0": 3.436, "dielectric_dependent_pbe0_with_vibrations": 3.279}, "cations": {"Pr": {"anions_around": 5.778, "median_bond_angstrom": 2.461}, "Ti": {"anions_around": 4.25, "median_bond_angstrom": 1.862}}, "largest_force_left_ev_angstrom": 0.039, "structure_from_learned_potential": {"lattice_angstrom": [[11.953, 0.0, 0.0], [0.0, 11.953, 0.0], [0.0, 0.0, 11.953]], "sites_fractional": [["Pr", 0.6176, 0.1578, 0.4723], ["Pr", 0.5624, 0.7708, 0.8637], ["Pr", 0.233, 0.1157, 0.897], ["Pr", 0.6491, 0.588, 0.3163], ["Ti", 0.5276, 0.2411, 0.8373], ["Pr", 0.3956, 0.6538, 0.5699], ["Pr", 0.8979, 0.2389, 0.6932], ["Pr", 0.0835, 0.708, 0.617], ["N", 0.0254, 0.5534, 0.4819], ["Pr", 0.3987, 0.5002, 0.8064], ["N", 0.4205, 0.1586, 0.4844], ["O", 0.302, 0.4861, 0.9707], ["Pr", 0.9282, 0.7527, 0.3751], ["Pr", 0.9675, 0.2134, 0.0258], ["N", 0.0721, 0.8468, 0.4926], ["N", 0.8342, 0.4199, 0.645], ["O", 0.5039, 0.5595, 0.4415], ["Pr", 0.4152, 0.4, 0.3829], ["N", 0.7229, 0.8327, 0.7735], ["Ti", 0.8976, 0.5271, 0.7294], ["Pr", 0.8748, 0.5426, 0.0997], ["N", 0.905, 0.9049, 0.2372], ["Pr", 0.1084, 0.4758, 0.9482], ["O", 0.8931, 0.6735, 0.6709], ["O", 0.7059, 0.2201, 0.6346], ["Pr", 0.4101, 0.9316, 0.0822], ["Pr", 0.7349, 0.0185, 0.6981], ["O", 0.0648, 0.6883, 0.9452], ["Pr", 0.154, 0.4564, 0.5817], ["Pr", 0.3079, 0.2345, 0.6117], ["O", 0.85, 0.7433, 0.0586], ["Pr", 0.8726, 0.4443, 0.4316], ["O", 0.0965, 0.7286, 0.2616], ["Pr", 0.325, 0.1278, 0.3017], ["O", 0.3958, 0.8757, 0.8388], ["O", 0.3734, 0.2613, 0.8313], ["Pr", 0.2172, 0.7882, 0.8723], ["Pr", 0.1504, 0.5339, 0.2962], ["O", 0.8096, 0.17, 0.1391], ["Pr", 0.0802, 0.0181, 0.59], ["O", 0.256, 0.6458, 0.7327], ["O", 0.2635, 0.0631, 0.6893], ["O", 0.5659, 0.3821, 0.7779], ["O", 0.4492, 0.2717, 0.2342], ["N", 0.5215, 0.5897, 0.9358], ["O", 0.545, 0.7386, 0.2102], ["N", 0.6101, 0.9597, 0.5589], ["N", 0.3304, 0.1081, 0.0777], ["O", 0.1475, 0.0991, 0.4046], ["O", 0.0784, 0.262, 0.5782], ["Pr", 0.0369, 0.8282, 0.1064], ["Pr", 0.8612, 0.0769, 0.3104], ["O", 0.9127, 0.3746, 0.9699], ["O", 0.3374, 0.4952, 0.228], ["Pr", 0.431, 0.9639, 0.6527], ["O", 0.1568, 0.2767, 0.9839], ["N", 0.6424, 0.3526, 0.3963], ["O", 0.0261, 0.8809, 0.7538], ["Ti", 0.9947, 0.0078, 0.8489], ["Ti", 0.0927, 0.2433, 0.4226], ["O", 0.3744, 0.9438, 0.2747], ["N", 0.3905, 0.8395, 0.5074], ["N", 0.6867, 0.4736, 0.1381], ["Pr", 0.362, 0.3038, 0.061], ["O", 0.6069, 0.9171, 0.0319], ["O", 0.7343, 0.5713, 0.4981], ["O", 0.2372, 0.6408, 0.4588], ["O", 0.6706, 0.0431, 0.3063], ["O", 0.8977, 0.076, 0.578], ["O", 0.5792, 0.0956, 0.8139], ["N", 0.0852, 0.9794, 0.9695], ["O", 0.0571, 0.4865, 0.1354], ["O", 0.8238, 0.5677, 0.8633], ["Pr", 0.8805, 0.7598, 0.8595], ["Pr", 0.6496, 0.2947, 0.2032], ["O", 0.294, 0.7737, 0.0498], ["O", 0.8586, 0.5843, 0.2876], ["N", 0.208, 0.3433, 0.4036], ["Pr", 0.4152, 0.6204, 0.1017], ["O", 0.5583, 0.6526, 0.6897], ["Pr", 0.5429, 0.8884, 0.3816], ["Pr", 0.688, 0.0874, 0.988], ["Pr", 0.7055, 0.7397, 0.5938], ["Pr", 0.637, 0.429, 0.5922], ["N", 0.5719, 0.2645, 0.9822], ["O", 0.9567, 0.2657, 0.3526], ["N", 0.8556, 0.0823, 0.8814], ["O", 0.0444, 0.4832, 0.7511], ["Pr", 0.2349, 0.8254, 0.3796], ["O", 0.7179, 0.7777, 0.377], ["O", 0.3616, 0.4302, 0.6058], ["Pr", 0.7232, 0.8367, 0.1718], ["Pr", 0.6685, 0.458, 0.937], ["O", 0.0593, 0.1294, 0.7832]]}, "structure_after_r2scan": {"lattice_angstrom": [[11.856, 0.273, 0.005], [0.273, 12.141, -0.324], [0.005, -0.324, 11.539]], "sites_fractional": [["Pr", 0.6456, 0.1342, 0.4891], ["Pr", 0.5576, 0.7778, 0.885], ["Pr", 0.225, 0.1328, 0.8826], ["Pr", 0.656, 0.604, 0.3149], ["Ti", 0.557, 0.2268, 0.823], ["Pr", 0.3808, 0.6533, 0.549], ["Pr", 0.878, 0.2507, 0.7121], ["Pr", 0.0735, 0.7043, 0.6226], ["N", 0.0671, 0.5435, 0.4855], ["Pr", 0.4227, 0.5208, 0.7941], ["N", 0.4494, 0.1193, 0.4849], ["O", 0.3138, 0.4908, 0.9476], ["Pr", 0.9271, 0.7787, 0.3767], ["Pr", 0.9728, 0.2778, 0.0638], ["N", 0.081, 0.8416, 0.4944], ["N", 0.8158, 0.4302, 0.6627], ["O", 0.5153, 0.5372, 0.4283], ["Pr", 0.3734, 0.4291, 0.36], ["N", 0.7101, 0.8187, 0.7811], ["Ti", 0.8921, 0.5291, 0.7478], ["Pr", 0.8659, 0.5748, 0.1073], ["N", 0.9063, 0.9243, 0.2537], ["Pr", 0.1262, 0.4953, 0.9439], ["O", 0.8886, 0.6652, 0.6787], ["O", 0.684, 0.2044, 0.6924], ["Pr", 0.3881, 0.9488, 0.0659], ["Pr", 0.7401, 0.9985, 0.7129], ["O", 0.0651, 0.6929, 0.9526], ["Pr", 0.1591, 0.4333, 0.6005], ["Pr", 0.3442, 0.23, 0.6041], ["O", 0.8409, 0.7616, 0.0746], ["Pr", 0.8842, 0.443, 0.4456], ["O", 0.0829, 0.7323, 0.2452], ["Pr", 0.3418, 0.1437, 0.2966], ["O", 0.3872, 0.8876, 0.8472], ["O", 0.3975, 0.2305, 0.8156], ["Pr", 0.215, 0.793, 0.8749], ["Pr", 0.118, 0.5491, 0.283], ["O", 0.8157, 0.1829, 0.1472], ["Pr", 0.0683, 0.0199, 0.5855], ["O", 0.2467, 0.6461, 0.7105], ["O", 0.2499, 0.0795, 0.671], ["O", 0.5636, 0.3834, 0.7711], ["O", 0.461, 0.2907, 0.2408], ["N", 0.532, 0.5979, 0.9473], ["O", 0.5368, 0.7398, 0.2277], ["N", 0.616, 0.9393, 0.5722], ["N", 0.3269, 0.1337, 0.0797], ["O", 0.0949, 0.0946, 0.3972], ["O", 0.0228, 0.2926, 0.5519], ["Pr", 0.023, 0.8516, 0.1037], ["Pr", 0.8778, 0.1015, 0.3234], ["O", 0.8613, 0.315, 0.9113], ["O", 0.2955, 0.4701, 0.1834], ["Pr", 0.4291, 0.9627, 0.6604], ["O", 0.1476, 0.2951, 0.9581], ["N", 0.7154, 0.3103, 0.4205], ["O", 0.0302, 0.868, 0.7586], ["Ti", 0.0063, 0.9925, 0.8631], ["Ti", 0.0895, 0.2444, 0.4116], ["O", 0.3573, 0.9522, 0.2696], ["N", 0.3822, 0.837, 0.507], ["N", 0.7052, 0.4734, 0.1493], ["Pr", 0.3797, 0.3129, 0.049], ["O", 0.5885, 0.9285, 0.0499], ["O", 0.7332, 0.5648, 0.4955], ["O", 0.2816, 0.6328, 0.3696], ["O", 0.6786, 0.044, 0.3039], ["O", 0.8715, 0.076, 0.5612], ["O", 0.5914, 0.0712, 0.8319], ["N", 0.1279, 0.9685, 0.9639], ["O", 0.0242, 0.461, 0.1083], ["O", 0.8317, 0.5681, 0.8937], ["Pr", 0.8739, 0.7706, 0.8698], ["Pr", 0.6627, 0.302, 0.22], ["O", 0.3007, 0.7717, 0.054], ["O", 0.8934, 0.5905, 0.3053], ["N", 0.2357, 0.2939, 0.4229], ["Pr", 0.4084, 0.6233, 0.1069], ["O", 0.5285, 0.6623, 0.6874], ["Pr", 0.5217, 0.8951, 0.3857], ["Pr", 0.6976, 0.0802, 0.0075], ["Pr", 0.6851, 0.7353, 0.6002], ["Pr", 0.6285, 0.4271, 0.5728], ["N", 0.5894, 0.2639, 0.9769], ["O", 0.9926, 0.2934, 0.2995], ["N", 0.8656, 0.9789, 0.9275], ["O", 0.0418, 0.4778, 0.7609], ["Pr", 0.2346, 0.8234, 0.3581], ["O", 0.7184, 0.7829, 0.3801], ["O", 0.3665, 0.4353, 0.5898], ["Pr", 0.7165, 0.8678, 0.1957], ["Pr", 0.6791, 0.4423, 0.9344], ["O", 0.0282, 0.118, 0.7835]]}, "run_times": ["r²SCAN and HSE06 on the channel's crystal in our DFT code (8 atoms): 8 s on 16 vCPUs (Intel Xeon).", "melt, quench and vibrations of the glass with PET-MAD, 6 runs (94 atoms): 745 to 2,291 s each on 4 vCPUs (AMD EPYC, Intel Xeon).", "r²SCAN relaxation of the glass in our DFT code, 6 runs (94 atoms): 591 to 1,099 s each on 16 vCPUs (Intel Xeon).", "levels of the glass in our DFT code, once with HSE06 and twice with dielectric-dependent PBE0, 6 runs (94 atoms): 451 to 552 s each on 16 vCPUs (Intel Xeon).", "melt and quench of the insulator on the channel with PET-MAD, 10 runs (270 atoms): 620 to 3,597 s each on 16 vCPUs (AMD EPYC, Intel Xeon).", "r²SCAN relaxation of the stack in our DFT code, 10 runs (366 atoms): 353 to 1,117 s each on 16 vCPUs (AMD EPYC, Intel Xeon)."]}